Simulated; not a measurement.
{"series": "Ions by the loss of OSiH3 from InMeₙ(OSiH3), in the gas", "what_changes": "the number of Me ligands, n", "about": "These values are gathered from the members' own records, and the series may have further members that aren't given here. A pair of members is compared in the methods that have both. The methods disagree on it if two put it in opposite orders, each by more than any stated margin, and it's otherwise too close to tell if one is within that margin. Signs are counted likewise. A percentage is null where the mean size is within the margin. Agreement between methods doesn't show that they're right.", "quantities": [{"quantity": "the threshold at 0 K of dissociative attachment, with the electron on what is lost, in eV", "methods_and_checks": ["A threshold is the least energy that an electron has to bring for the parts at rest, with no barrier or resonance calculated, and a negative one means that the step gives out energy. Single points in PySCF, in a triple-zeta basis with diffuse functions (quadruple zeta for CCSD(T)), on ωB97X-D3(BJ) structures, with a shared spin–orbit shift and, unless the value is vertical, zero-point energy. A member may never have been made. Each ion has the lowest form that any start reached. Other isomers weren't searched for, and may lie lower. Thresholds of attachment aren't checked against measurements."], "members": [{"member": "e⁻ + In(OSiH3) → In + SiH3O⁻", "ωB97M-V": 1.21, "PBE0-D3(BJ)": 1.2, "r²SCAN-D4": 1.21, "B2GP-PLYP-D3(BJ)": 1.34, "CCSD(T)": 1.24}, {"member": "e⁻ + InMe(OSiH3) → InMe + SiH3O⁻", "ωB97M-V": -0.45, "PBE0-D3(BJ)": -0.37, "r²SCAN-D4": -0.28, "B2GP-PLYP-D3(BJ)": -0.39, "CCSD(T)": -0.47}, {"member": "e⁻ + InMe2(OSiH3) → InMe2 + SiH3O⁻", "ωB97M-V": 1.12, "PBE0-D3(BJ)": 1.06, "r²SCAN-D4": 1.01, "B2GP-PLYP-D3(BJ)": 1.17, "CCSD(T)": 1.16}], "agreement": {"margin": 0.05, "all methods": {"on_each_member's_sign": {"agree": 3, "disagree": 0}, "on_each_pair's_order": {"agree": 3, "disagree": 0}}, "PBE0-D3(BJ) against ωB97M-V": {"on_each_member's_sign": {"agree": 3, "disagree": 0}, "on_each_pair's_order": {"agree": 3, "disagree": 0}, "mean_difference": 0.00333, "mean_absolute_difference_as_percent_of_the_mean_size": 5.4, "mean_absolute_difference_in_changes_between_members_as_percent_of_their_mean_size": 8.4}, "r²SCAN-D4 against ωB97M-V": {"on_each_member's_sign": {"agree": 3, "disagree": 0}, "on_each_pair's_order": {"agree": 3, "disagree": 0}, "mean_difference": 0.02, "mean_absolute_difference_as_percent_of_the_mean_size": 10.1, "mean_absolute_difference_in_changes_between_members_as_percent_of_their_mean_size": 16.9}, "B2GP-PLYP-D3(BJ) against ωB97M-V": {"on_each_member's_sign": {"agree": 3, "disagree": 0}, "on_each_pair's_order": {"agree": 3, "disagree": 0}, "mean_difference": 0.08, "mean_absolute_difference_as_percent_of_the_mean_size": 8.6, "mean_absolute_difference_in_changes_between_members_as_percent_of_their_mean_size": 4.8}, "CCSD(T) against ωB97M-V": {"on_each_member's_sign": {"agree": 3, "disagree": 0}, "on_each_pair's_order": {"agree": 3, "disagree": 0}, "mean_difference": 0.0167, "mean_absolute_difference_as_percent_of_the_mean_size": 3.2, "mean_absolute_difference_in_changes_between_members_as_percent_of_their_mean_size": 3.6}}}, {"quantity": "the threshold at 0 K of dissociative ionisation, in eV", "methods_and_checks": ["A threshold is the least energy that an electron has to bring for the parts at rest, with no barrier or resonance calculated, and a negative one means that the step gives out energy. Single points in PySCF, in a triple-zeta basis with diffuse functions (quadruple zeta for CCSD(T)), on ωB97X-D3(BJ) structures, with a shared spin–orbit shift and, unless the value is vertical, zero-point energy. A member may never have been made. Each ion has the lowest form that any start reached. Other isomers weren't searched for, and may lie lower. The check that follows covers only the members that are marked as within it. On 16 measured thresholds of dissociative ionisation (of halomethanes, three hydrides and three carbonyls), ωB97M-V is off by a mean of 0.25 eV (2.1%), which passes the limit of 3% that was set beforehand, as do its trends."], "members": [{"member": "e⁻ + In(OSiH3) → In⁺ + SiH3O + 2 e⁻", "ωB97M-V": 10.14, "PBE0-D3(BJ)": 10.08, "r²SCAN-D4": 10.21, "B2GP-PLYP-D3(BJ)": 10.27, "CCSD(T)": 10.26}, {"member": "e⁻ + InMe(OSiH3) → InMe⁺ + SiH3O + 2 e⁻", "ωB97M-V": 10.12, "PBE0-D3(BJ)": 9.98, "r²SCAN-D4": 10.06, "B2GP-PLYP-D3(BJ)": 10.14, "CCSD(T)": 10.21}, {"member": "e⁻ + InMe2(OSiH3) → InMe2⁺ + SiH3O + 2 e⁻", "ωB97M-V": 10.1, "PBE0-D3(BJ)": 9.92, "r²SCAN-D4": 9.99, "B2GP-PLYP-D3(BJ)": 10.16, "CCSD(T)": 10.27}], "agreement": {"margin": 0.05, "all methods": {"on_each_member's_sign": {"agree": 3, "disagree": 0}, "on_each_pair's_order": {"agree": 0, "disagree": 1, "too_close_to_tell": 2}}, "PBE0-D3(BJ) against ωB97M-V": {"on_each_member's_sign": {"agree": 3, "disagree": 0}, "on_each_pair's_order": {"agree": 0, "disagree": 0, "too_close_to_tell": 3}, "mean_difference": -0.127, "mean_absolute_difference_as_percent_of_the_mean_size": 1.3, "mean_absolute_difference_in_changes_between_members_as_percent_of_their_mean_size": null}, "r²SCAN-D4 against ωB97M-V": {"on_each_member's_sign": {"agree": 3, "disagree": 0}, "on_each_pair's_order": {"agree": 0, "disagree": 0, "too_close_to_tell": 3}, "mean_difference": -0.0333, "mean_absolute_difference_as_percent_of_the_mean_size": 0.8, "mean_absolute_difference_in_changes_between_members_as_percent_of_their_mean_size": null}, "B2GP-PLYP-D3(BJ) against ωB97M-V": {"on_each_member's_sign": {"agree": 3, "disagree": 0}, "on_each_pair's_order": {"agree": 0, "disagree": 0, "too_close_to_tell": 3}, "mean_difference": 0.07, "mean_absolute_difference_as_percent_of_the_mean_size": 0.7, "mean_absolute_difference_in_changes_between_members_as_percent_of_their_mean_size": null}, "CCSD(T) against ωB97M-V": {"on_each_member's_sign": {"agree": 3, "disagree": 0}, "on_each_pair's_order": {"agree": 0, "disagree": 0, "too_close_to_tell": 3}, "mean_difference": 0.127, "mean_absolute_difference_as_percent_of_the_mean_size": 1.3, "mean_absolute_difference_in_changes_between_members_as_percent_of_their_mean_size": null}}}, {"quantity": "the threshold at 0 K of dissociative attachment, with the electron on what remains, in eV", "methods_and_checks": ["A threshold is the least energy that an electron has to bring for the parts at rest, with no barrier or resonance calculated, and a negative one means that the step gives out energy. Single points in PySCF, in a triple-zeta basis with diffuse functions (quadruple zeta for CCSD(T)), on ωB97X-D3(BJ) structures, with a shared spin–orbit shift and, unless the value is vertical, zero-point energy. A member may never have been made. Each ion has the lowest form that any start reached. Other isomers weren't searched for, and may lie lower. Thresholds of attachment aren't checked against measurements."], "members": [{"member": "e⁻ + In(OSiH3) → In⁻ + SiH3O", "note": "One determinant may give only part of the spin–orbit lowering of the free In⁻, so thresholds that produce it may be too high.", "ωB97M-V": 4.14, "PBE0-D3(BJ)": 3.88, "r²SCAN-D4": 3.84, "B2GP-PLYP-D3(BJ)": 4.31, "CCSD(T)": 4.21}, {"member": "e⁻ + InMe(OSiH3) → InMe⁻ + SiH3O", "ωB97M-V": 2.61, "PBE0-D3(BJ)": 2.47, "r²SCAN-D4": 2.51, "B2GP-PLYP-D3(BJ)": 2.71, "CCSD(T)": 2.64}, {"member": "e⁻ + InMe2(OSiH3) → InMe2⁻ + SiH3O", "ωB97M-V": 3.05, "PBE0-D3(BJ)": 2.96, "r²SCAN-D4": 2.92, "B2GP-PLYP-D3(BJ)": 3.14, "CCSD(T)": 3.1}], "agreement": {"margin": 0.05, "all methods": {"on_each_member's_sign": {"agree": 3, "disagree": 0}, "on_each_pair's_order": {"agree": 3, "disagree": 0}}, "PBE0-D3(BJ) against ωB97M-V": {"on_each_member's_sign": {"agree": 3, "disagree": 0}, "on_each_pair's_order": {"agree": 3, "disagree": 0}, "mean_difference": -0.163, "mean_absolute_difference_as_percent_of_the_mean_size": 5.0, "mean_absolute_difference_in_changes_between_members_as_percent_of_their_mean_size": 11.1}, "r²SCAN-D4 against ωB97M-V": {"on_each_member's_sign": {"agree": 3, "disagree": 0}, "on_each_pair's_order": {"agree": 3, "disagree": 0}, "mean_difference": -0.177, "mean_absolute_difference_as_percent_of_the_mean_size": 5.4, "mean_absolute_difference_in_changes_between_members_as_percent_of_their_mean_size": 13.1}, "B2GP-PLYP-D3(BJ) against ωB97M-V": {"on_each_member's_sign": {"agree": 3, "disagree": 0}, "on_each_pair's_order": {"agree": 3, "disagree": 0}, "mean_difference": 0.12, "mean_absolute_difference_as_percent_of_the_mean_size": 3.7, "mean_absolute_difference_in_changes_between_members_as_percent_of_their_mean_size": 5.2}, "CCSD(T) against ωB97M-V": {"on_each_member's_sign": {"agree": 3, "disagree": 0}, "on_each_pair's_order": {"agree": 3, "disagree": 0}, "mean_difference": 0.05, "mean_absolute_difference_as_percent_of_the_mean_size": 1.5, "mean_absolute_difference_in_changes_between_members_as_percent_of_their_mean_size": 2.6}}}]}